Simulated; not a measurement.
{"formula": "Ag4TeSe5", "space_group": "I4/m", "property": "phonon spectrum", "method": {"name": "harmonic phonons by finite displacements in r²SCAN", "program": "The DFT code for the forces and phonopy 4.13 for the dynamical matrices, with our own scripts for the force constants, their interpolation and the sums", "known_error": "In our tests on crystals that r²SCAN makes metals without moments, the entropy at 298 K was typically 2% from the measured one and at worst 13% too low (13 crystals), the highest optical frequency at Γ, without any longitudinal shift, typically 4% and at worst 14% (14), and the zone's boundary wasn't tested. Those tests had phonopy's usual interpolation, and not this one, which hasn't been tested against measurement. It's least sure for the softest sound waves, which it can make too stiff or too soft, and so for the displacements, above all in layers, chains or molecules."}, "notes": ["The force constants are from frozen waves at 4 distinct wavevectors, on a superlattice that is at least 11 Å across. The softest waves were calculated again with more k-points.", "The electrons are smeared by 0.15 eV, which weakens any anomaly that comes from the Fermi surface.", "The sums over the modes are given whether or not the crystal survives to each temperature, and leave out anharmonicity, thermal expansion and the electrons' part.", "The k-points can move a metal's low modes far: in our tests a denser mesh raised one by half in one metal, and made a large imaginary one real in another.", "An instability that the Fermi surface causes between the calculated wavevectors could be missed, as could a weak one to a uniform strain.", "The Debye temperature is that of a Debye spectrum with the same mean frequency, and can lie far from the usual one, which rests on the sound waves.", "Wavevectors q are in the reciprocal axes of the conventional cell. After ≡ comes the shortest equivalent one.", "The values leave out spin–orbit coupling."], "values": {"has_imaginary_modes": false, "highest_frequency_cm-1": 166, "optical_frequencies_at_gamma_cm-1": [55, 55, 55, 64, 64, 68, 69, 76, 80, 80, 83, 91, 104, 104, 121, 124, 124, 132, 132, 142, 143, 143, 145, 145, 149, 152, 154], "frequencies_at_zone_boundary_cm-1": {"q = (1/2, 0, 1/2)": [28, 36, 41, 42, 50, 50, 64, 67, 77, 79, 84, 85, 88, 91, 91, 95, 100, 102, 103, 127, 128, 137, 140, 142, 143, 147, 147, 151, 160, 160], "q = (1/2, 1/2, 0)": [28, 34, 40, 46, 48, 49, 60, 60, 66, 71, 76, 79, 85, 86, 93, 101, 102, 121, 123, 132, 134, 135, 136, 138, 142, 146, 146, 147, 150, 155], "q = (0, 0, 1) ≡ (1, 0, 0)": [41, 41, 44, 46, 47, 47, 50, 55, 55, 61, 72, 78, 78, 88, 97, 105, 105, 119, 127, 127, 134, 137, 137, 139, 141, 145, 146, 147, 147, 155]}, "dispersion_cm-1": {"(ζ, 0, 0)": {"ζ = 0": [0, 0, 0, 55, 55, 55, 64, 64, 68, 69, 76, 80, 80, 83, 91, 104, 104, 121, 124, 124, 132, 132, 142, 143, 143, 145, 145, 149, 152, 154], "ζ = 1/2*": [29, 29, 46, 46, 52, 56, 58, 61, 67, 69, 74, 79, 81, 87, 90, 98, 113, 118, 127, 131, 132, 135, 136, 138, 140, 143, 146, 146, 153, 153], "ζ = 1": [41, 41, 44, 46, 47, 47, 50, 55, 55, 61, 72, 78, 78, 88, 97, 105, 105, 119, 127, 127, 134, 137, 137, 139, 141, 145, 146, 147, 147, 155]}, "(ζ, ζ, 0)": {"ζ = 0": [0, 0, 0, 55, 55, 55, 64, 64, 68, 69, 76, 80, 80, 83, 91, 104, 104, 121, 124, 124, 132, 132, 142, 143, 143, 145, 145, 149, 152, 154], "ζ = 1/4*": [21, 21, 42, 49, 51, 53, 59, 60, 68, 71, 74, 77, 84, 94, 95, 96, 105, 119, 126, 128, 132, 134, 138, 138, 142, 142, 145, 150, 152, 154], "ζ = 1/2": [28, 34, 40, 46, 48, 49, 60, 60, 66, 71, 76, 79, 85, 86, 93, 101, 102, 121, 123, 132, 134, 135, 136, 138, 142, 146, 146, 147, 150, 155]}, "(0, 0, ζ)": {"ζ = 0": [0, 0, 0, 55, 55, 55, 64, 64, 68, 69, 76, 80, 80, 83, 91, 104, 104, 121, 124, 124, 132, 132, 142, 143, 143, 145, 145, 149, 152, 154], "ζ = 1/2*": [36, 36, 46, 46, 49, 56, 66, 66, 71, 74, 85, 85, 85, 91, 92, 92, 102, 105, 119, 119, 120, 137, 137, 140, 147, 147, 149, 150, 159, 161], "ζ = 1": [41, 41, 44, 46, 47, 47, 50, 55, 55, 61, 72, 78, 78, 88, 97, 105, 105, 119, 127, 127, 134, 137, 137, 139, 141, 145, 146, 147, 147, 155]}}, "density_of_states": {"bin_width_cm-1": 10, "percent_of_modes": [0, 0, 1, 4, 8, 8, 6, 8, 8, 8, 5, 5, 7, 9, 14, 5, 2]}, "mean_frequency_cm-1": 99, "mean_frequency_by_element_cm-1": {"Ag": 87, "Te": 114, "Se": 104}, "debye_temperature_of_the_mean_frequency_K": 189, "widest_gap_cm-1": 0, "zero_point_energy_meV_per_atom": 18.3, "vibrational_free_energy_meV_per_atom": {"50 K": 17, "100 K": 9, "200 K": -21, "298 K": -64, "600 K": -238, "1000 K": -529}, "vibrational_entropy_J_per_K_mol_atoms": {"50 K": 8.6, "100 K": 20.8, "200 K": 36.5, "298 K": 46.1, "600 K": 63.4, "1000 K": 76.1}, "isochoric_heat_capacity_J_per_K_mol_atoms": {"50 K": 13.6, "100 K": 20.8, "200 K": 23.8, "298 K": 24.4, "600 K": 24.8, "1000 K": 24.9}, "isochoric_specific_heat_at_298_K_J_per_g_K": 0.256, "mean_on_site_force_constant_N_per_m": {"Ag": 55, "Te": 110, "Se": 59}, "rms_displacement_along_one_axis_at_298_K_Å": {"Ag": 0.122, "Te": 0.098, "Se": 0.138}, "rms_displacement_along_one_axis_at_0_K_Å": {"Ag": 0.046, "Te": 0.038, "Se": 0.051}, "rms_displacement_by_axis_at_298_K_Å": {"Ag": {"c": 0.126, "perpendicular to c": 0.12}, "Te": {"c": 0.081, "perpendicular to c": 0.105}, "Se": {"c": 0.15, "perpendicular to c": 0.132}}}, "structure": {"cell": {"a": 8.874, "c": 5.556}, "sites": [["Ag", "8h", 0.2031, 0.3951, 0], ["Te", "2a", 0, 0, 0], ["Se", "2b", 0, 0, 0.5], ["Se", "8h", 0.0896, 0.699, 0]], "relaxed_in": "r²SCAN", "starting_structure": "a calculated one from the Alexandria database"}, "ground_state": {"method": "r²SCAN", "program": "dft", "energy_above_hull_meV_per_atom": 17, "magnetic_order": "none"}, "notes_on_the_results": {"notes": ["For the interpolation, each force constant is shared among its pair's periodic images, with weights that fall as the seventh power of their distance, and the shares are then adjusted to meet Born and Huang's conditions of rotational invariance and zero stress. That leaves the modes at the superlattice's own wavevectors as they were calculated.", "The zone's boundary is listed only where a wave doubles the cell. The softest mode there has 99% of its kinetic energy on Se. Se moves furthest.", "The spectrum has no gap wider than 6 cm⁻¹.", "The dispersion's lines are in the reciprocal axes of the conventional cell, and run from Γ up to the wave that doubles the primitive cell. A point with * is interpolated, which is least sure for the lowest branches, and can make a real mode imaginary, or an imaginary one real."]}, "run_times": {"this_property": ["r²SCAN single point (10 atoms, 360 k-points): 50 s on 4 vCPUs (AMD EPYC).", "r²SCAN single point, 61 runs: from 20 s (10 atoms, 864 k-points) to 3.4 min (20 atoms, 432 k-points) on 16 vCPUs (AMD EPYC), summing to 91 min.", "phonopy, phonon spectrum and thermal properties from given force constants (10 atoms): 2 s on 4 vCPUs (Intel Xeon).", "phonopy, phonon spectrum and thermal properties from given force constants (10 atoms): 3 s on 1 vCPU (Intel Xeon).", "phonopy, phonon density of states from given force constants (10 atoms): 1 s on 1 vCPU (Intel Xeon).", "phonopy, phonon dispersion from given force constants (10 atoms): 1 s on 1 vCPU (Intel Xeon).", "Together these used 24 vCPU-hours."]}}